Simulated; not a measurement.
{"material": "I4/mmm In(110) on P3₂21 SiO₂(01-11)", "family": "metals on semiconductors and insulators", "design": {"substrate": "SiO2", "film": "In", "fit": 1}, "method": "One abrupt interface between two stoichiometric slabs in vacuum, at 0 K, with the film strained to the substrate. Indices are on the axes of each space group's standard setting. Each crystal was relaxed beforehand in r²SCAN+rVV10 in VASP. The learned potential PET-MAD ranked its faces and endings, and with D3 chose the arrangement, and but for magnetic metals and some other magnets set the film's thinning and inner displacements and each slab's far face, which DFT holds as they are. r²SCAN+rVV10 in our DFT code (PAW, 480 eV, dipole correction) relaxed up to 6 Å on each side of the interface, and the same atoms of each slab alone, for up to three pairs of endings. The values are those of the pair with the highest work of separation less the cost of its two cuts, which is the potential's less what the bare slabs gain in DFT. That pair's bare substrate is then looked up in a table, made once beforehand, of the slabs that this library's calculations relaxed for the same cut of that face. The lowest in the same cell and on the same k-mesh is taken, unless one on another mesh, or in a smaller cell that tiles this one, is clearly lower. Any with more paired anions is passed over. The table's slab is run as it stands, in this cell and on this k-mesh, and here it's 1.14 J/m² lower than the search's own. So the work of separation, the substrate's bare levels and the dipole are that slab's. The bare film is the search's own, and may not be its lowest. The film is then joined to that slab again, as it is wherever under 0.5 J/m² of work is left. On that build the new cell ends 0.26 J/m² above the first, so the first is reported, with none of its values from that build. The field that carries the joined cell's band edges to the interface is still fitted with the search's own slab. Band edges are those of the unstrained bulk crystals in HSE06, plus any spin–orbit shift, lined up by the atoms' potentials in each slab's middle, and followed to the interface along any field there.", "check_against_measurements": {"summary": "The barriers were compared with published measurements on 249 pairs, whatever face was measured and with a pair's two barriers related by its measured gap, and were 0.45 eV off for electrons and 0.53 for holes (root mean square), with the largest misses on wide gaps. Their differences between two substrates under one metal beat predicting none, though for electrons only narrowly without the gaps of over 5 eV, but those between two metals on one substrate didn't: they were 0.44 eV off against 0.38, though 70% of those measured at 0.2 eV or more had the right sign. The works were compared with those of 62 pairs, mostly from liquid drops on ceramics or glass and then raised by 28% (the median by which the solid metals' calculated surface energies exceed their liquids' measured surface tensions), and were 0.76 J/m² too high on average, most of all on nitrides, SiC and diamond, and their differences were worse than predicting none (1.04 against 0.54 J/m²). The dipole is unchecked. Where two metals' barriers were calculated to differ by 0.65 eV or more, the measured difference was typically a third of that, so a ranking of metals is the calculation's, and may not hold in real contacts. The 25 electron barriers that were calculated at 0.6 eV or less, with 1.5 eV or more for holes, were 0.5 eV too low on average. About a fifth of the library was added after this comparison: most of its magnets, ordered alloys and semimetals, every crystal of over 24 atoms, and those with Pr, Nd or a noble gas. Eleven electron barriers with those metals, seven of them Cr's, were then 0.77 eV off, or 0.43 without Cr on BN, which was 2.2 eV too low. Three more were stopped unfinished.", "properties": {"electron barrier": {"bar": "missed, with an error in a change of substrate of 0.63 eV, against a bar of 0.40 and 1.31 for predicting no change", "least_change_taken_as_resolved": "0.65 eV"}, "hole barrier": {"bar": "missed, with an error in a change of substrate of 0.80 eV, against a bar of 0.40 and 1.71 for predicting no change", "least_change_taken_as_resolved": "0.8 eV"}}, "failed": {"a barrier's change between two metals on one substrate": "an error of 0.44 eV, against a bar of 0.40 and 0.38 for predicting no change", "work of separation": "an error in a change of 1.04 J/m², against a bar of 0.45 and 0.54 for predicting no change"}}, "known_limit": "Against measurements of liquid metals on crystals with a gap, this method's works of separation did worse than predicting no change. They are those of ideal, clean faces, and can be many times the measured ones, above all on diamond, SiC and nitrides.", "warnings": ["Nothing tests how far the two crystals would react in time, or whether this interface could be grown. Other faces, endings or oxygen contents can give very different values."], "caution": "Some of these results are doubtful; see the notes after them.", "substrate": {"formula": "SiO2", "space_group": "P3_221", "lattice_lengths_A": [4.874, 4.874, 5.383], "face": "(01-11)", "cells_in_the_ending": 1, "outer_planes_before_relaxing": "O, SiO at 0.9 Å, SiO₂ at 1.3 Å, SiO at 1.7 Å", "on_the_relaxed_bare_face": "each element's outermost atom lies at a depth of 0.0 Å for O and 0.9 Å for Si", "hse06_gap_eV": 7.86, "r2scan_rvv10_gap_without_spin_orbit_coupling_eV": 6.59, "spin_orbit_coupling_included": false, "bare_ionisation_energy_eV": 9.22, "bare_electron_affinity_eV": 1.36}, "film": {"formula": "In", "space_group": "I4/mmm", "lattice_lengths_A": null, "face": "(110)", "cells_in_the_ending": 1, "outer_planes_before_relaxing": "In, In at 2.3 Å", "note": "The lattice lengths are the unstrained crystal's, and the bare levels the strained film's.", "bare_work_function_eV": 4.2}, "fit": null, "values": {"electron_barrier_eV": 3.16, "hole_barrier_eV": 4.71, "work_of_separation_J_per_m2": 0.48, "shortest_distance_across_A": 2.28, "interface_dipole_eV": -0.31}, "standard_errors": {"electron_barrier_eV": 0.11, "hole_barrier_eV": 0.11, "interface_dipole_eV": 0.11}, "definitions": {"electron_barrier_eV": "The substrate's conduction edge less the Fermi level.", "hole_barrier_eV": "The Fermi level less the substrate's valence edge.", "work_of_separation_J_per_m2": "The energy to part the interface into two relaxed slabs, with the film still strained.", "shortest_distance_across_A": "The shortest distance between an atom of the substrate and one of the film.", "interface_dipole_eV": "How far joining raises the film's levels against the substrate's, from where a common vacuum level puts them.", "standard_errors": "Rough allowances for tied endings, a field in a slab, charge in r²SCAN's bands or a semimetal's gap on the k-mesh. They aren't statistical, and leave out the method's own error."}, "search": ["the learned potential PET-MAD, with D3's dispersion, relaxed 32 placings, and has a work of separation of 1.64 J/m² for this one, against its own bare slabs", "SiO₂ ends, before relaxing and in one cell of its face, in O, SiO at 0.9 Å, SiO₂ at 1.3 Å, SiO at 1.7 Å"], "other_endings": [], "bonding": "shortest distance across 2.28 Å (In–O, the film's atom first); contacts within 1.17 times their covalent radii and 0.7 Å of both atoms' shortest: In–O 6.0 per nm² at 2.28–2.34 Å, In–Si 3.0 per nm² at 2.63 Å", "structure": {"cell_A": [[4.874, 0.0, 0.0], [2.437, 6.84, 0.0], [0.0, 0.0, 43.2]], "symbols": "O Si O O Si O O Si O O Si O O Si O O Si O O Si O O Si O O Si O O Si O O Si O O Si O O Si O O Si O O Si O O Si O O Si O O Si O In In In In In In In In In In In In In In In", "substrate_atoms": 54, "positions_from_the_learned_potential_A": [[3.54, 5.48, 6.6], [3.81, 0.56, 8.57], [1.81, 3.47, 7.4], [4.76, 1.62, 7.86], [2.73, 4.82, 7.71], [2.3, 0.99, 8.41], [6.52, 5.86, 8.5], [1.31, 2.27, 8.28], [3.58, 4.31, 9.07], [1.1, 2.71, 9.84], [3.59, 4.7, 10.6], [4.15, 0.84, 10.51], [4.59, 5.97, 10.89], [5.05, 2.24, 11.04], [2.18, 5.14, 11.24], [4.02, 3.39, 11.47], [6.03, 6.33, 11.46], [1.11, 1.92, 12.29], [5.98, 6.65, 13.03], [1.13, 2.18, 13.89], [4.11, 5.11, 14.04], [2.09, 3.44, 14.21], [5.05, 6.4, 14.32], [4.53, 2.52, 14.44], [1.67, 0.85, 14.61], [3.57, 3.78, 14.76], [5.98, 6.16, 15.61], [3.54, 4.04, 16.35], [6.01, 6.42, 17.21], [1.67, 2.51, 17.36], [4.53, 0.84, 17.53], [2.61, 3.8, 17.64], [4.53, 6.76, 17.76], [6.55, 5.08, 17.93], [1.13, 1.18, 18.08], [3.54, 3.55, 18.93], [1.11, 1.44, 19.68], [3.57, 3.81, 20.53], [6.54, 6.73, 20.7], [4.53, 5.06, 20.9], [5.03, 1.18, 20.95], [2.1, 4.14, 21.1], [4.12, 2.47, 21.26], [6.01, 5.39, 21.43], [1.12, 0.93, 22.23], [6.01, 5.66, 23.03], [1.25, 1.29, 23.77], [4.19, 4.24, 24.32], [2.26, 2.54, 23.98], [5.2, 5.51, 24.41], [4.69, 1.63, 24.46], [4.24, 6.83, 24.6], [3.62, 2.82, 24.82], [6.15, 5.4, 25.71], [2.7, 6.69, 36.6], [5.14, 2.13, 34.26], [2.7, 6.7, 31.96], [5.13, 2.1, 29.77], [2.73, 6.77, 26.87], [2.7, 2.13, 36.6], [2.7, 4.41, 34.26], [2.7, 2.14, 31.96], [2.78, 4.63, 29.67], [2.98, 2.47, 27.38], [5.14, 4.41, 36.6], [5.14, 6.69, 34.26], [5.14, 4.42, 31.96], [2.67, 0.08, 29.32], [5.39, 4.36, 27.57]], "relaxed_positions_A": [[3.54, 5.48, 6.6], [3.81, 0.56, 8.57], [1.81, 3.47, 7.4], [4.76, 1.62, 7.86], [2.73, 4.82, 7.71], [2.3, 0.99, 8.41], [6.52, 5.86, 8.5], [1.31, 2.27, 8.28], [3.58, 4.31, 9.07], [1.1, 2.71, 9.84], [3.59, 4.7, 10.6], [4.15, 0.84, 10.51], [4.59, 5.97, 10.89], [5.05, 2.24, 11.04], [2.18, 5.14, 11.24], [4.02, 3.39, 11.47], [6.03, 6.33, 11.46], [1.11, 1.92, 12.29], [5.98, 6.65, 13.03], [1.13, 2.18, 13.89], [4.11, 5.11, 14.04], [2.09, 3.44, 14.21], [5.05, 6.4, 14.32], [4.53, 2.52, 14.44], [1.67, 0.85, 14.61], [3.57, 3.78, 14.76], [5.98, 6.16, 15.61], [3.54, 4.04, 16.35], [6.01, 6.42, 17.21], [1.67, 2.51, 17.36], [4.53, 0.84, 17.53], [2.61, 3.8, 17.64], [4.53, 6.76, 17.76], [6.55, 5.08, 17.93], [1.13, 1.18, 18.08], [3.54, 3.55, 18.93], [1.11, 1.44, 19.68], [3.56, 3.81, 20.54], [6.53, 6.74, 20.68], [4.52, 5.07, 20.87], [5.03, 1.18, 20.96], [2.08, 4.15, 21.07], [4.11, 2.47, 21.25], [6.0, 5.41, 21.43], [1.11, 0.93, 22.23], [6.0, 5.66, 23.01], [1.23, 1.28, 23.79], [4.19, 4.21, 24.28], [2.24, 2.53, 23.98], [5.19, 5.49, 24.41], [4.66, 1.62, 24.44], [4.22, 6.81, 24.57], [3.6, 2.81, 24.85], [6.15, 5.38, 25.68], [2.9, 6.57, 36.81], [5.34, 2.01, 34.48], [2.9, 6.57, 32.17], [5.19, 2.01, 29.96], [2.71, 6.79, 26.89], [2.9, 2.01, 36.81], [2.9, 4.29, 34.48], [2.9, 2.01, 32.17], [2.93, 4.65, 29.8], [3.12, 2.61, 27.43], [5.34, 4.29, 36.81], [5.34, 6.57, 34.48], [5.34, 4.29, 32.17], [2.69, 0.2, 29.25], [5.52, 4.39, 27.63]], "largest_force_eV_per_A": 0.037}, "notes_on_the_results": {"warnings": ["The slab of SiO₂ carries a field, by which its levels are put 0.74 eV higher at the interface than in its middle. The values are less sure for that.", "Alone, the slab of SiO₂ has states deep in its gap, as a face that isn't fully reconstructed does. Its bare levels, the dipole and the work may therefore be far from a real surface's, and so may the line-up where the crystals hardly bond.", "Alone, the slab of SiO₂ has rearranged, moving an atom of O by 1.9 Å. Its bare levels are that slab's, and the work is measured against it.", "The calculated cell of In differs in shape from its measured one by over 5%, so the fit and the strains may not be the real crystal's.", "In the joined cell, through much of the slab of In, some distances between neighbours have changed by about 0.5 Å beyond any strain, so it may no longer have the structure that is named.", "The comparison with measurements had each search's own bare slabs and joined cell, so it doesn't test a work that is found this way."], "why_null": "Values of lattice_lengths_A and fit that aren't known to be sound are left out."}, "run_times": ["structure search with the learned potential PET-MAD and D3 (69 atoms): 181 s on 16 vCPUs (AMD EPYC).", "r²SCAN+rVV10 potentials and edges of a bulk crystal in our DFT code (9 atoms): 8 s on 16 vCPUs (AMD EPYC).", "HSE06 band edges of a bulk crystal in our DFT code (9 atoms): 16 s on 16 vCPUs (AMD EPYC).", "r²SCAN+rVV10 relaxation of a slab in our DFT code, 3 runs (15 to 69 atoms): 24 to 141 s each on 16 vCPUs (AMD EPYC).", "r²SCAN+rVV10 single point of a slab in our DFT code, 3 runs (15 to 69 atoms): 18 to 160 s each on 16 vCPUs (AMD EPYC).", "r²SCAN+rVV10 single point of the table's slab in our DFT code (54 atoms): 86 s on 16 vCPUs (AMD EPYC).", "r²SCAN+rVV10 single point of a slab in our DFT code, 2 runs (69 atoms): 147 to 383 s each on 16 vCPUs (Intel Xeon).", "r²SCAN+rVV10 single point of a slab in our DFT code, 2 runs (15 to 54 atoms): 38 to 129 s each on 8 vCPUs (Intel Xeon).", "potentials and band edges of a bulk crystal in our DFT code, in r²SCAN+rVV10 (9 atoms): 6 s on 16 vCPUs (Intel Xeon).", "search of a film's placings with the learned potential PET-MAD and D3 (69 atoms): 70 s on 16 vCPUs (AMD EPYC).", "r²SCAN+rVV10 relaxation of a slab in our DFT code (69 atoms): 65 s on 8 vCPUs (AMD EPYC).", "HSE06 band edges of SiO₂, at listed points and over the zone, in our DFT code (9 atoms): 8 s on 16 vCPUs (AMD EPYC)."]}